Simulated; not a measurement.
{"material": "P6₃/mcm Ti₅Si₃(10-10) on Fm-3m ThSe(100)", "family": "joints between two conductors", "design": {"substrate": "ThSe", "film": "Ti5Si3", "fit": 1}, "method": "One abrupt interface between two stoichiometric slabs in vacuum, at 0 K, with the film strained to the substrate. Indices are on the axes of each space group's standard setting. Each crystal was relaxed beforehand in r²SCAN+rVV10 in VASP. The learned potential PET-MAD ranked its faces and endings, and with D3 chose the arrangement, and but for magnetic metals and some other magnets set the film's thinning and inner displacements and each slab's far face, which DFT holds as they are. r²SCAN+rVV10 in our DFT code (PAW, 480 eV, dipole correction) relaxed up to 6 Å on each side of the interface, and the same atoms of each slab alone, for up to three pairs of endings. The values are those of the pair with the highest work of separation less the cost of its two cuts, which is the potential's less what the bare slabs gain in DFT.", "check_against_measurements": {"summary": "The works were compared with published values for 30 pairs. The 6 pairs of solid elements, whose values rest on estimated surface energies, were 0.27 J/m² off (root mean square), but the 24 of a metal on a carbide, nitride or boride, mostly measured as liquid drops and then raised by 28% (the median by which the solid metals' calculated surface energies exceed their liquids' measured surface tensions), were 1.3 J/m² too high on average, and their differences hardly beat predicting none (1.15 against 1.26 J/m²). The work functions of 41 faces, nearly all of elements, were 0.31 eV off, and 0.11 eV too low on average. Works between other compounds, and the distance, are unchecked. About a fifth of the library was added after this comparison: most of its magnets, ordered alloys and semimetals, every crystal of over 24 atoms, and those with Pr, Nd or a noble gas.", "properties": {"work of separation": {"bar": "missed, with an error in a change of 1.18 J/m², against a bar of 0.45 and 1.44 for predicting no change", "least_change_taken_as_resolved": "1.45 J/m²"}, "contact potential": {"bar": "missed, with an error in a change of 0.41 eV, against a bar of 0.30 and 0.82 for predicting no change", "least_change_taken_as_resolved": "0.45 eV"}}}, "warnings": ["Nothing tests how far the two crystals would react in time, or whether this interface could be grown. Other faces, endings or oxygen contents can give very different values."], "substrate": {"formula": "ThSe", "space_group": "Fm-3m", "lattice_lengths_A": [5.926, 5.926, 5.926], "face": "(100)", "cells_in_the_ending": 1, "outer_planes_before_relaxing": "ThSe, ThSe at 3.0 Å", "on_the_relaxed_bare_face": "each element's outermost atom lies at a depth of 0.0 Å for Se and 0.6 Å for Th", "bare_work_function_eV": 2.71}, "film": {"formula": "Ti5Si3", "space_group": "P6_3/mcm", "lattice_lengths_A": [7.44, 7.44, 5.104], "face": "(10-10)", "cells_in_the_ending": 1, "outer_planes_before_relaxing": "Ti₂, Ti₂ at 0.5 Å, Si₂ at 0.9 Å, Si₂ at 2.3 Å", "on_the_relaxed_bare_face": "each element's outermost atom lies at a depth of 0.0 Å for Ti and 0.4 Å for Si", "note": "The lattice lengths are the unstrained crystal's, and the bare levels the strained film's.", "bare_work_function_eV": 3.65}, "fit": "4 cells of Ti₅Si₃(10-10) on 9 of ThSe(100), with [1-21-6] along [011], in 158.0 Å² and 200 atoms; the film is strained by +4.9% and −0.8% in the plane and −1.0% along its normal", "values": {"work_of_separation_J_per_m2": 2.48, "shortest_distance_across_A": 2.48, "contact_potential_eV": 0.94}, "standard_errors": {}, "definitions": {"work_of_separation_J_per_m2": "The energy to part the interface into two relaxed slabs, with the film still strained.", "shortest_distance_across_A": "The shortest distance between an atom of the substrate and one of the film.", "contact_potential_eV": "The film's work function less the substrate's, on the bare faces that join."}, "search": ["the learned potential PET-MAD, with D3's dispersion, relaxed 30 placings of 3 pairs of endings, and has a work of separation of 2.48 J/m² for this one", "ThSe ends, before relaxing and in one cell of its face, in ThSe, ThSe at 3.0 Å", "Ti₅Si₃ ends, before relaxing and in one cell of its face, in Ti₂, Ti₂ at 0.5 Å, Si₂ at 0.9 Å, Si₂ at 2.3 Å"], "other_endings": ["in the same DFT with Ti₅Si₃ ending in Ti₂Si₂, Ti₂ at 1.6 Å, Ti₂ at 2.1 Å, Si₂ at 2.5 Å, which ranks 0.61 J/m² behind: contact potential +1.29 eV and work of separation 1.89 J/m², with a bare work function of 3.99 eV for Ti₅Si₃ and Ti–Se nearest across (its joined cell's furthest atom, of Th, moved 0.56 Å)", "in the same DFT with Ti₅Si₃ ending in Si₂, Ti₂ at 0.4 Å, Ti₂ at 0.9 Å, Ti₂Si₂ at 2.5 Å, which ranks 0.78 J/m² behind: contact potential +1.97 eV and work of separation 1.77 J/m², with a bare work function of 4.67 eV for Ti₅Si₃ and Ti–Se nearest across (its joined cell's furthest atom, of Se, moved 0.60 Å)"], "bonding": "shortest distance across 2.48 Å (Ti–Se, the film's atom first); contacts within 1.17 times their covalent radii and 0.7 Å of both atoms' shortest: Ti–Se 11.4 per nm² at 2.48–3.07 Å, Si–Th 5.7 per nm² at 3.00–3.65 Å, Ti–Th 8.2 per nm² at 3.00–3.51 Å", "structure": {"cell_A": [[-12.572, 0.0, 0.0], [-4.191, -12.572, 0.0], [0.0, 0.0, 35.84]], "symbols": "Th Se Th Se Th Se Th Se Th Se Th Se Th Se Th Se Th Se Th Se Th Se Th Se Th Se Th Se Th Se Th Se Th Se Th Se Th Se Th Se Th Se Th Se Th Se Th Se Th Se Th Se Th Se Th Se Th Se Th Se Th Se Th Se Th Se Th Se Th Se Th Se Ti Ti Si Si Ti Ti Ti Ti Si Si Si Si Ti Ti Ti Ti Ti Ti Si Si Ti Ti Ti Ti Si Si Si Si Ti Ti Ti Ti Ti Ti Si Si Ti Ti Ti Ti Si Si Si Si Ti Ti Ti Ti Ti Ti Si Si Ti Ti Ti Ti Si Si Si Si Ti Ti Ti Ti Ti Ti Si Si Ti Ti Ti Ti Si Si Si Si Ti Ti Ti Ti Ti Ti Si Si Ti Ti Ti Ti Si Si Si Si Ti Ti Ti Ti Ti Ti Si Si Ti Ti Ti Ti Si Si Si Si Ti Ti Ti Ti Ti Ti Si Si Ti Ti Ti Ti Si Si Si Si Ti Ti Ti Ti", "substrate_atoms": 72, "positions_from_the_learned_potential_A": [[-10.46, -6.36, 7.24], [-12.55, -8.45, 6.63], [-12.56, -8.41, 9.73], [-10.46, -6.32, 10.1], [-10.56, -6.4, 12.99], [-12.63, -8.51, 12.7], [-12.34, -8.04, 15.64], [-10.4, -5.77, 15.76], [-10.46, -2.17, 7.24], [-12.55, -4.26, 6.63], [-12.56, -4.22, 9.73], [-10.46, -2.13, 10.1], [-10.41, -1.96, 12.99], [-12.5, -4.13, 12.85], [-12.83, -4.27, 16.02], [-10.49, -2.12, 15.86], [-6.27, -6.36, 7.24], [-8.36, -8.45, 6.63], [-8.37, -8.41, 9.73], [-6.27, -6.32, 10.1], [-6.27, -6.25, 13.2], [-8.32, -8.37, 12.83], [-8.53, -7.96, 15.92], [-6.0, -6.53, 16.25], [-6.27, -2.17, 7.24], [-8.36, -4.26, 6.63], [-8.37, -4.22, 9.73], [-6.27, -2.13, 10.1], [-6.33, -2.16, 12.94], [-8.46, -4.25, 12.8], [-8.14, -3.91, 15.88], [-6.02, -1.97, 15.75], [-10.46, -10.55, 7.24], [-8.36, -0.07, 6.63], [-8.37, -0.03, 9.73], [-10.46, -10.51, 10.1], [-10.41, -10.41, 13.27], [-12.48, -12.49, 12.87], [-12.41, -12.53, 16.0], [-10.35, -10.31, 16.39], [-14.65, -6.36, 7.24], [-4.17, -8.45, 6.63], [-4.18, -8.41, 9.73], [-14.65, -6.32, 10.1], [-14.55, -6.29, 13.28], [-4.17, -8.32, 12.84], [-4.11, -8.84, 15.87], [-2.27, -6.55, 16.39], [-2.08, -2.17, 7.24], [-4.17, -4.26, 6.63], [-4.18, -4.22, 9.73], [-2.08, -2.13, 10.1], [-2.09, -2.09, 12.93], [-4.14, -4.23, 12.86], [-4.17, -4.27, 16.0], [-2.19, -2.08, 15.76], [-6.27, -10.55, 7.24], [-4.17, -0.07, 6.63], [-4.18, -0.03, 9.73], [-6.27, -10.51, 10.1], [-6.26, -10.45, 13.27], [-8.39, -12.57, 12.86], [-8.29, -12.44, 16.0], [-6.6, -10.16, 16.37], [-14.65, -10.55, 7.24], [-12.55, -0.07, 6.63], [-12.56, -0.03, 9.73], [-14.65, -10.51, 10.1], [-14.73, -10.53, 13.1], [-4.24, -12.56, 12.74], [-12.59, -0.06, 15.79], [-14.34, -10.42, 16.08], [-12.68, -5.97, 29.14], [-4.05, -4.71, 29.14], [-1.5, -3.8, 29.21], [-2.66, -6.88, 29.2], [-2.6, -2.2, 27.62], [-14.13, -8.49, 27.62], [-4.18, -6.91, 27.08], [-2.08, -5.34, 27.09], [-4.41, -4.21, 26.73], [-12.33, -6.47, 26.73], [-1.85, -3.31, 25.34], [-14.88, -7.37, 25.34], [-6.27, -3.77, 24.97], [-4.18, -2.2, 24.99], [-3.61, -5.33, 24.45], [-13.12, -5.35, 24.45], [-2.05, -2.9, 22.9], [-14.7, -7.77, 22.85], [-12.0, -7.04, 22.86], [-4.74, -3.66, 22.86], [-13.11, -5.37, 21.27], [-3.62, -5.34, 21.28], [-14.65, -10.06, 20.73], [-12.57, -8.49, 20.71], [-14.94, -7.38, 20.36], [-1.88, -3.34, 20.47], [-12.36, -6.49, 18.84], [-4.4, -4.18, 18.96], [-4.18, -6.84, 18.48], [-2.08, -5.28, 18.7], [-14.14, -8.52, 18.18], [-2.5, -2.22, 18.23], [-8.49, -2.82, 29.14], [-12.43, -1.57, 29.14], [-9.88, -0.65, 29.21], [-11.04, -3.74, 29.2], [-15.17, -11.63, 27.62], [-9.94, -5.34, 27.62], [-12.56, -3.77, 27.08], [-10.46, -2.2, 27.09], [-12.79, -1.07, 26.73], [-8.14, -3.33, 26.73], [-10.23, -0.17, 25.34], [-10.69, -4.23, 25.34], [-2.08, -0.63, 24.97], [-4.18, -11.63, 24.99], [-12.0, -2.18, 24.45], [-8.93, -2.21, 24.45], [-14.63, -12.34, 22.88], [-10.5, -4.63, 22.87], [-7.8, -3.9, 22.87], [-0.54, -0.5, 22.87], [-8.89, -2.18, 21.32], [-12.01, -2.19, 21.3], [-10.5, -6.9, 20.7], [-8.35, -5.39, 20.74], [-10.57, -4.14, 20.41], [-10.29, -0.21, 20.42], [-8.23, -3.38, 18.95], [-12.7, -1.01, 18.92], [-12.53, -3.76, 18.9], [-10.47, -2.17, 18.41], [-9.98, -5.4, 18.21], [-15.16, -11.56, 18.26], [-8.49, -12.25, 29.14], [-12.43, -11.0, 29.14], [-9.88, -10.08, 29.21], [-6.85, -0.6, 29.2], [-10.98, -8.48, 27.62], [-5.75, -2.2, 27.62], [-8.37, -0.63, 27.08], [-10.46, -11.63, 27.09], [-12.79, -10.5, 26.73], [-3.95, -0.18, 26.73], [-10.23, -9.6, 25.34], [-6.5, -1.09, 25.34], [-14.65, -10.06, 24.97], [-12.56, -8.49, 24.99], [-12.0, -11.61, 24.45], [-8.93, -11.64, 24.45], [-10.42, -9.2, 22.88], [-6.29, -1.5, 22.9], [-3.6, -0.73, 22.86], [-13.12, -9.93, 22.86], [-8.89, -11.64, 21.29], [-11.98, -11.64, 21.35], [-6.3, -3.75, 20.74], [-4.16, -2.2, 20.74], [-6.44, -1.05, 20.47], [-10.18, -9.63, 20.43], [-3.94, -0.19, 18.95], [-12.76, -10.59, 19.01], [-8.35, -0.71, 18.88], [-10.45, -11.67, 18.69], [-5.82, -2.16, 18.23], [-10.98, -8.6, 18.3], [-4.3, -9.11, 29.14], [-8.24, -7.86, 29.14], [-5.69, -6.94, 29.21], [-6.85, -10.02, 29.2], [-6.79, -5.34, 27.62], [-5.75, -11.63, 27.62], [-8.37, -10.06, 27.08], [-6.27, -8.48, 27.09], [-8.6, -7.36, 26.73], [-3.95, -9.61, 26.73], [-6.04, -6.45, 25.34], [-6.5, -10.51, 25.34], [-10.46, -6.91, 24.97], [-8.37, -5.34, 24.99], [-7.8, -8.47, 24.45], [-4.74, -8.5, 24.45], [-6.23, -6.07, 22.87], [-6.31, -10.9, 22.87], [-3.61, -10.16, 22.87], [-8.94, -6.81, 22.86], [-4.74, -8.5, 21.3], [-7.81, -8.45, 21.27], [-2.04, -0.63, 20.73], [-4.18, -11.58, 20.74], [-6.55, -10.47, 20.4], [-5.98, -6.48, 20.39], [-3.95, -9.5, 18.97], [-8.62, -7.43, 18.93], [-8.37, -10.09, 18.51], [-6.28, -8.46, 18.55], [-5.69, -11.54, 18.29], [-6.84, -5.38, 18.31]], "relaxed_positions_A": [[-10.46, -6.36, 7.24], [-12.55, -8.45, 6.63], [-12.56, -8.41, 9.73], [-10.46, -6.32, 10.1], [-10.5, -6.37, 12.98], [-12.58, -8.45, 12.63], [-12.46, -8.14, 15.61], [-10.5, -5.92, 15.8], [-10.46, -2.17, 7.24], [-12.55, -4.26, 6.63], [-12.56, -4.22, 9.73], [-10.46, -2.13, 10.1], [-10.46, -2.05, 13.0], [-12.54, -4.18, 12.79], [-12.82, -4.27, 15.96], [-10.48, -2.12, 15.85], [-6.27, -6.36, 7.24], [-8.36, -8.45, 6.63], [-8.37, -8.41, 9.73], [-6.27, -6.32, 10.1], [-6.27, -6.29, 13.14], [-8.35, -8.4, 12.81], [-8.52, -8.03, 15.91], [-6.06, -6.51, 16.21], [-6.27, -2.17, 7.24], [-8.36, -4.26, 6.63], [-8.37, -4.22, 9.73], [-6.27, -2.13, 10.1], [-6.32, -2.15, 12.94], [-8.42, -4.25, 12.75], [-8.25, -4.01, 15.81], [-6.15, -2.02, 15.75], [-10.46, -10.55, 7.24], [-8.36, -0.07, 6.63], [-8.37, -0.03, 9.73], [-10.46, -10.51, 10.1], [-10.46, -10.46, 13.19], [-12.55, -12.56, 12.81], [-12.42, -12.46, 15.97], [-10.32, -10.32, 16.35], [-14.65, -6.36, 7.24], [-4.17, -8.45, 6.63], [-4.18, -8.41, 9.73], [-14.65, -6.32, 10.1], [-14.62, -6.32, 13.2], [-4.19, -8.37, 12.8], [-4.16, -8.77, 15.86], [-2.29, -6.52, 16.32], [-2.08, -2.17, 7.24], [-4.17, -4.26, 6.63], [-4.18, -4.22, 9.73], [-2.08, -2.13, 10.1], [-2.05, -2.06, 12.95], [-4.14, -4.2, 12.81], [-4.22, -4.27, 15.94], [-2.22, -2.14, 15.76], [-6.27, -10.55, 7.24], [-4.17, -0.07, 6.63], [-4.18, -0.03, 9.73], [-6.27, -10.51, 10.1], [-6.28, -10.49, 13.17], [-8.4, -12.59, 12.82], [-8.35, -12.52, 15.94], [-6.59, -10.25, 16.3], [-14.65, -10.55, 7.24], [-12.55, -0.07, 6.63], [-12.56, -0.03, 9.73], [-14.65, -10.51, 10.1], [-14.67, -10.48, 13.05], [-4.17, -12.54, 12.7], [-12.62, -0.13, 15.76], [-14.48, -10.49, 16.05], [-12.71, -5.98, 29.17], [-4.08, -4.73, 29.18], [-1.53, -3.81, 29.24], [-2.69, -6.89, 29.24], [-2.63, -2.21, 27.66], [-14.16, -8.5, 27.65], [-4.21, -6.93, 27.11], [-2.11, -5.35, 27.13], [-4.44, -4.23, 26.77], [-12.36, -6.48, 26.77], [-1.88, -3.32, 25.38], [-14.91, -7.38, 25.38], [-6.3, -3.78, 25.0], [-4.21, -2.21, 25.03], [-3.64, -5.34, 24.48], [-13.15, -5.37, 24.48], [-2.11, -2.92, 22.91], [-14.71, -7.78, 22.86], [-12.02, -7.03, 22.87], [-4.78, -3.69, 22.88], [-13.13, -5.38, 21.28], [-3.67, -5.34, 21.27], [-14.68, -10.08, 20.71], [-12.59, -8.5, 20.72], [-14.97, -7.38, 20.36], [-1.92, -3.36, 20.47], [-12.38, -6.49, 18.83], [-4.43, -4.19, 18.93], [-4.2, -6.86, 18.48], [-2.09, -5.29, 18.66], [-14.15, -8.51, 18.19], [-2.55, -2.25, 18.22], [-8.52, -2.84, 29.17], [-12.46, -1.58, 29.18], [-9.91, -0.67, 29.24], [-11.07, -3.75, 29.24], [-15.2, -11.64, 27.66], [-9.97, -5.36, 27.65], [-12.59, -3.78, 27.11], [-10.49, -2.21, 27.13], [-12.82, -1.08, 26.77], [-8.17, -3.34, 26.77], [-10.26, -0.18, 25.38], [-10.72, -4.24, 25.38], [-2.11, -0.64, 25.0], [-4.21, -11.64, 25.03], [-12.03, -2.2, 24.48], [-8.96, -2.22, 24.48], [-14.68, -12.36, 22.89], [-10.5, -4.64, 22.89], [-7.83, -3.9, 22.88], [-0.59, -0.53, 22.88], [-8.9, -2.2, 21.3], [-12.07, -2.21, 21.29], [-10.52, -6.9, 20.7], [-8.37, -5.39, 20.74], [-10.61, -4.16, 20.42], [-10.33, -0.24, 20.43], [-8.26, -3.39, 18.9], [-12.74, -1.03, 18.87], [-12.57, -3.75, 18.91], [-10.5, -2.19, 18.39], [-9.96, -5.35, 18.22], [-15.24, -11.62, 18.27], [-8.52, -12.26, 29.17], [-12.46, -11.01, 29.18], [-9.91, -10.09, 29.24], [-6.88, -0.61, 29.24], [-11.01, -8.5, 27.66], [-5.78, -2.21, 27.65], [-8.4, -0.64, 27.11], [-10.49, -11.64, 27.13], [-12.82, -10.51, 26.77], [-3.98, -0.2, 26.77], [-10.26, -9.61, 25.38], [-6.53, -1.1, 25.38], [-14.68, -10.07, 25.0], [-12.59, -8.5, 25.03], [-12.03, -11.63, 24.48], [-8.96, -11.65, 24.48], [-10.47, -9.21, 22.88], [-6.3, -1.51, 22.91], [-3.63, -0.73, 22.88], [-13.16, -9.96, 22.88], [-8.92, -11.66, 21.28], [-12.04, -11.64, 21.33], [-6.32, -3.76, 20.73], [-4.2, -2.21, 20.75], [-6.49, -1.06, 20.48], [-10.21, -9.64, 20.42], [-3.97, -0.21, 18.92], [-12.79, -10.6, 18.97], [-8.4, -0.7, 18.87], [-10.49, -11.69, 18.69], [-5.87, -2.16, 18.21], [-11.05, -8.62, 18.27], [-4.33, -9.12, 29.17], [-8.27, -7.87, 29.18], [-5.72, -6.95, 29.24], [-6.88, -10.04, 29.24], [-6.82, -5.35, 27.66], [-5.78, -11.64, 27.65], [-8.4, -10.07, 27.11], [-6.3, -8.5, 27.13], [-8.63, -7.37, 26.77], [-3.98, -9.63, 26.77], [-6.07, -6.47, 25.38], [-6.53, -10.53, 25.38], [-10.49, -6.93, 25.0], [-8.4, -5.35, 25.03], [-7.84, -8.48, 24.48], [-4.77, -8.51, 24.48], [-6.28, -6.08, 22.88], [-6.32, -10.91, 22.88], [-3.64, -10.16, 22.88], [-8.97, -6.83, 22.87], [-4.76, -8.52, 21.27], [-7.85, -8.46, 21.25], [-2.08, -0.66, 20.72], [-4.23, -11.61, 20.74], [-6.59, -10.49, 20.39], [-6.0, -6.49, 20.39], [-3.99, -9.53, 18.92], [-8.66, -7.43, 18.9], [-8.4, -10.12, 18.49], [-6.32, -8.48, 18.55], [-5.71, -11.56, 18.29], [-6.88, -5.39, 18.3]], "largest_force_eV_per_A": 0.07}, "run_times": ["structure search with the learned potential PET-MAD and D3 (200 atoms): 483 s on 16 vCPUs (AMD EPYC).", "r²SCAN+rVV10 relaxation of a slab in our DFT code, 7 runs (72 to 200 atoms): 169 to 2,593 s each on 16 vCPUs (Intel Xeon).", "r²SCAN+rVV10 single point of a slab in our DFT code, 3 runs (200 atoms): 435 to 609 s each on 60 vCPUs (AMD EPYC, Intel Xeon).", "r²SCAN+rVV10 single point of a slab in our DFT code, 4 runs (72 to 128 atoms): 156 to 399 s each on 16 vCPUs (AMD EPYC, Intel Xeon)."]}